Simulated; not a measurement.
{"formula": "KNaY2Cl8", "space_group": "P2/m", "property": "electric field gradients and quadrupole couplings", "method": {"name": "r²SCAN+rVV10", "program": "dft", "known_error": "In our tests on 74 crystals, 83 quadrupole couplings of various elements lay typically 10% from the measured ones, and within 25% four times in five, though small ones can be far off."}, "notes": ["The gradients are for atoms at rest. Vzz is the tensor's principal value of largest size. A coupling is the size of eQVzz/h, for the isotope's tabulated quadrupole moment Q (Stone, IAEA, INDC(NDS)-0833, 2021). A site's number counts its element's sites in the structure's order.", "The remaining notes are on the crystal's structure and ground state.", "The gap of a halide in r²SCAN+rVV10 is typically 25 to 35% too narrow, by our tests."], "values": {"sites": {"K": {"Vzz_1e21_V_per_m2": 1.32, "asymmetry": 0.09, "isotope": "39K", "quadrupole_coupling_size_MHz": 1.92, "highest_NQR_line_MHz": 0.962}, "Na": {"Vzz_1e21_V_per_m2": 0.83, "asymmetry": 0.63, "isotope": "23Na", "quadrupole_coupling_size_MHz": 2.09, "highest_NQR_line_MHz": 1.11}, "Y": {"Vzz_1e21_V_per_m2": -7.84, "asymmetry": 0.74}, "Cl1": {"Vzz_1e21_V_per_m2": -5.39, "asymmetry": 0.72, "Vzz_axis": "at 87° to its shortest bond (to Y)", "isotope": "35Cl", "quadrupole_coupling_size_MHz": 10.7, "highest_NQR_line_MHz": 5.76}, "Cl2": {"Vzz_1e21_V_per_m2": -7.33, "asymmetry": 0.18, "Vzz_axis": "at 87° to its shortest bond (to Y)", "isotope": "35Cl", "quadrupole_coupling_size_MHz": 14.5, "highest_NQR_line_MHz": 7.28}, "Cl3": {"Vzz_1e21_V_per_m2": 4.45, "asymmetry": 0.18, "Vzz_axis": "towards a neighbouring Y", "isotope": "35Cl", "quadrupole_coupling_size_MHz": 8.78, "highest_NQR_line_MHz": 4.42}}}, "structure": {"cell": {"a": 6.299, "b": 8.189, "c": 6.678, "beta": 92.55}, "sites": [["K", "1a", 0, 0, 0], ["Na", "1b", 0, 0.5, 0], ["Y", "2l", 0.5, 0.255, 0.5], ["Cl", "2m", 0.2733, 0, 0.6309], ["Cl", "2n", 0.2675, 0.5, 0.6461], ["Cl", "4o", 0.2638, 0.2694, 0.1752]], "relaxed_in": "r²SCAN+rVV10", "starting_structure": "a calculated one from the Alexandria database"}, "ground_state": {"method": "r²SCAN+rVV10", "program": "dft", "energy_above_hull_meV_per_atom": 53, "magnetic_order": "none"}, "notes_on_the_results": {"notes": ["By Löwdin's projections, Cl1's p orbital along the axis of Vzz holds 1.89 electrons, and the two across it 1.81 each on average; Cl2's p orbital along the axis of Vzz holds 1.90 electrons, and the two across it 1.80 each on average; Cl3's p orbital along the axis of Vzz holds 1.82 electrons, and the two across it 1.90 each on average. These counts move charge from anions to cations, so they compare only between sites with like neighbours, and to about 0.03 electron. In our tests an imbalance of under 0.2 electron followed the gradient poorly."]}, "run_times": {"this_property": ["r²SCAN+rVV10 single point with electric field gradients (12 atoms, 108 k-points): 10 s on 16 vCPUs (Intel Xeon).", "r²SCAN+rVV10 single point (12 atoms, 108 k-points): 18 s on 16 vCPUs (Intel Xeon).", "Together these used 7.5 vCPU-minutes."]}}